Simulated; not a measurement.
{"layers_of": "chd", "formula": "C6H8", "series": "Only the coverage changes.", "abbreviations": {"chd": "1,3-cyclohexadiene, C6H8"}, "face": "Ir(111)", "about": "Part of a network of reactions for the thermal atomic layer deposition of Ir on itself. The slab was cut from the crystal at rev-vdW-DF2's lattice (a = 3.859 Å), and is 11.1 Å thick, with its lowest 67% of atoms held. In rev-vdW-DF2's tests of this slab with Cl, CO and an adatom, a finer k-mesh than the energies' moved an energy of adsorption by up to 0.02 eV (1.0%), a wider cell (where the site was the same) by 0.05 eV (2.3%), and more held layers by 0.06 eV (2.9%), where the percentages are of those energies' mean size.", "method": "Plane-wave PAW DFT in our DFT code. rev-vdW-DF2 made the structures and vibrations, from starts that learned potentials proposed, and r²SCAN+rVV10, optB88-vdW and RPBE are single points on those structures. optB88-vdW is close kin to rev-vdW-DF2, so their agreement shows little. RPBE has no dispersion, so it binds large fragments too weakly, to the slab and to each other. A star marks what is adsorbed. Energies are electronic, with no zero-point energy unless they say so. PET-MAD ran with D3 dispersion. The slab is Ir150, with its lowest 100 atoms held, in a cell of 1.61 nm² by 30 Å, with a dipole correction. Its k-mesh is 2×2 shifted for structures and 3×3 shifted for energies, which are extrapolated from a Gaussian smearing of 0.2 eV. Each energy had a search for lower electronic states. rev-vdW-DF2's also tested for a magnet, and the other methods have spin only where it found one. Each layer is the lowest that was found with every copy whole and touching the slab, and with no atom of the slab over about 1.8 Å from its site. It has to repeat with the cell, so an order that doesn't fit is missed. Copies may not come within bonding distance, of about 1.25 single bonds, except by metal, Si or B atoms, or as bare P. Nothing here tests a layer against breaking up, or against a compound of the film. The cell holds only a few copies, and some counts can't pack evenly in it. So where the binding jumps, and by how much, depends on the cell as well as on the ligand. ", "known_errors": ["Against 9 binding energies of H, O and small molecules on Ru, Rh and Ir, derived from measurements, the mean absolute error was 0.33 eV (29% of the mean size) in rev-vdW-DF2, 0.49 (43%) in r²SCAN+rVV10, 0.33 (29%) in optB88-vdW and 0.29 (25%) in RPBE. In rev-vdW-DF2, all of them were too strong. RPBE's error is mostly that of NH₃ and two alkanes, which it binds too weakly or not at all. In rev-vdW-DF2, 7 differences between them of over 0.2 eV (0.61 on average) were 25% off, and 100% had the right sign. So rev-vdW-DF2 missed our pass mark (0.2 eV and 25%, with differences under 50% off and 85% right in sign). Trends between faces are barely tested. No measured case had a halogen, a precursor or a large ligand, or was on Mo or a compound.", "Against the 7 densest layers seen in vacuum on Ru and Rh, the mean absolute error was 0.10 of a layer (17% of the mean size) in rev-vdW-DF2, 0.14 (23%) in r²SCAN+rVV10, 0.10 (17%) in optB88-vdW and 0.08 (14%) in RPBE. Ours end where one more molecule binds by under 30 kT, partly at assumed temperatures, and Cl's and Br's were 56% and 31% too dense in rev-vdW-DF2, though slow sticking may limit the measured ones. Against 2 measured falls of binding with coverage on Ru, the mean absolute error was 0.18 eV (41% of the mean size) in rev-vdW-DF2, 0.15 (34%) in r²SCAN+rVV10, 0.18 (40%) in optB88-vdW and 0.07 (16%) in RPBE. So rev-vdW-DF2 met our pass mark (20% in the layers, and 0.2 eV and 50% in the falls). No measured case was of a large ligand, or on Mo or a compound.", "For 42 random fragments and faces, a search twice as long from another seed differed by 0.010 eV a copy on average over 216 counts (4% of their mean change with coverage), and 0.24 at worst, where no atom of the slab had moved by over 0.8 Å. Where one had, it was 0.037 eV a copy on average over 69 counts (11% of their mean change with coverage), and 0.23 at worst.", "In 54 random cases with no spin in the narrower cells, VASP's r²SCAN+rVV10 gave the changes in a copy's mean energy with coverage within 0.011 eV of this program's on average (2.4% of their mean size), and 0.05 eV at worst."], "search": "At each count the learned potential PET-MAD began 64 to 112 relaxations, of ordered and random arrangements and of changes to the lowest. Another learned potential also ranked the lowest, with short anneals. DFT relaxed up to 4 of each count, and a lower one may exist.", "reaction": "chd(g) → chd*", "how_to_read": "A further copy's energy is the mean for those added since the row before. Structures have z from the clean slab's highest atom, and leave out H. Distances between copies leave out H.", "clean_face_in_rev-vdW-DF2": {"sides_Å": [[13.64, 0.0], [-6.82, 11.82]], "repeats_of_its_smallest_cell": 25, "work_function_eV": 5.75, "highest_atoms_Å": "Ir 0.00 0.00 -2.18; Ir -1.36 2.36 -2.18; Ir -2.73 4.72 -2.18; Ir -4.09 7.09 -2.18; Ir -5.45 9.45 -2.18; Ir 2.73 0.00 -2.18; Ir 1.37 2.36 -2.18; Ir 0.00 4.72 -2.18; Ir -1.36 7.09 -2.18; Ir -2.73 9.45 -2.18; Ir 5.46 0.00 -2.18; Ir 4.10 2.36 -2.18; Ir 2.73 4.72 -2.18; Ir 1.37 7.09 -2.18; Ir 0.00 9.45 -2.18; Ir 8.19 0.00 -2.18; Ir 6.82 2.36 -2.18; Ir 5.46 4.72 -2.18; Ir 4.10 7.09 -2.18; Ir 2.73 9.45 -2.18; Ir 10.92 0.00 -2.18; Ir 9.55 2.36 -2.18; Ir 8.19 4.72 -2.18; Ir 6.82 7.09 -2.18; Ir 5.46 9.45 -2.18; Ir 0.00 1.57 0.00; Ir -1.36 3.94 0.00; Ir -2.73 6.30 0.00; Ir -4.09 8.66 0.00; Ir -5.46 11.03 0.00; Ir 2.73 1.57 0.00; Ir 1.37 3.94 0.00; Ir 0.00 6.30 0.00; Ir -1.36 8.66 0.00; Ir -2.73 11.03 0.00; Ir 5.46 1.57 0.00; Ir 4.09 3.94 0.00; Ir 2.73 6.30 0.00; Ir 1.37 8.66 0.00; Ir 0.00 11.03 0.00; Ir 8.19 1.57 0.00; Ir 6.82 3.94 0.00; Ir 5.46 6.30 0.00; Ir 4.09 8.66 0.00; Ir 2.73 11.03 0.00; Ir 10.92 1.57 0.00; Ir 9.55 3.94 0.00; Ir 8.19 6.30 0.00; Ir 6.82 8.66 0.00; Ir 5.46 11.03 0.00"}, "layers": [{"copies": 1, "per_nm²": 0.6, "each_further_copy_eV": {"rev-vdW-DF2": -2.58, "r²SCAN+rVV10": -3.01, "optB88-vdW": -2.44, "RPBE": -0.86, "range": "2.15 eV, 97% of their mean size (0.57 eV without RPBE)", "signs": "agree"}, "in_rev-vdW-DF2": {"copies_by_their_bonds": {"C to 1 Ir (×4)": 1}, "bonds_to_the_slab_Å": {"C–Ir": "2.15 to 2.27"}, "mean_bader_charge_e": -0.05, "work_function_eV": 4.99, "largest_move_of_a_slab_atom_Å": 0.18, "structure_Å": "C 8.97 -0.31 2.11; C 7.77 -1.16 2.19; C 6.45 -0.62 2.33; C 6.24 0.79 2.84; C 7.54 1.53 3.11; C 8.67 1.16 2.14"}}, {"copies": 2, "per_nm²": 1.2, "each_further_copy_eV": {"rev-vdW-DF2": -2.43, "r²SCAN+rVV10": -2.84, "optB88-vdW": -2.31, "RPBE": -0.68, "range": "2.16 eV, 105% of their mean size (0.53 eV without RPBE)", "signs": "agree"}, "mean_of_all_copies_eV": {"rev-vdW-DF2": -2.5, "r²SCAN+rVV10": -2.93, "optB88-vdW": -2.37, "RPBE": -0.77}, "in_rev-vdW-DF2": {"copies_by_their_bonds": {"C to 1 Ir (×4)": 2}, "bonds_to_the_slab_Å": {"C–Ir": "2.14 to 2.27"}, "to_the_nearest_other_copy_Å": "4.08", "mean_bader_charge_e": -0.12, "work_function_eV": 4.47, "largest_move_of_a_slab_atom_Å": 0.2, "structure_Å": "C 8.98 -0.33 2.10; C 7.78 -1.18 2.18; C 6.46 -0.64 2.33; C 6.26 0.76 2.87; C 7.57 1.51 3.12; C 8.68 1.14 2.14; C 4.68 6.90 2.19; C 4.79 8.37 2.10; C 6.22 8.85 2.14; C 7.11 8.08 3.11; C 7.12 6.58 2.87; C 5.81 6.04 2.34"}}, {"copies": 3, "per_nm²": 1.9, "each_further_copy_eV": {"rev-vdW-DF2": -2.27, "r²SCAN+rVV10": -2.68, "optB88-vdW": -2.19, "RPBE": -0.45, "range": "2.23 eV, 118% of their mean size (0.49 eV without RPBE)", "signs": "agree"}, "mean_of_all_copies_eV": {"rev-vdW-DF2": -2.43, "r²SCAN+rVV10": -2.84, "optB88-vdW": -2.31, "RPBE": -0.67}, "in_rev-vdW-DF2": {"copies_by_their_bonds": {"C to 1 Ir (×4)": 3}, "bonds_to_the_slab_Å": {"C–Ir": "2.14 to 2.26"}, "to_the_nearest_other_copy_Å": "3.91 to 4.11", "mean_bader_charge_e": -0.17, "work_function_eV": 4.09, "largest_move_of_a_slab_atom_Å": 0.21, "structure_Å": "C 8.85 -0.52 2.11; C 8.98 0.94 2.19; C 7.85 1.81 2.34; C 6.54 1.29 2.88; C 6.54 -0.22 3.12; C 7.42 -1.00 2.14; C 2.16 2.04 2.10; C 0.95 1.21 2.19; C -0.37 1.75 2.35; C -0.56 3.16 2.88; C 0.75 3.90 3.12; C 1.85 3.52 2.14; C -4.78 6.56 2.10; C -4.90 8.03 2.18; C -3.77 8.89 2.34; C -2.46 8.36 2.89; C -2.48 6.85 3.13; C -3.35 6.09 2.14"}}, {"copies": 4, "per_nm²": 2.5, "each_further_copy_eV": {"rev-vdW-DF2": -2.2, "r²SCAN+rVV10": -2.59, "optB88-vdW": -2.13, "RPBE": -0.21, "range": "2.38 eV, 134% of their mean size (0.46 eV without RPBE)", "signs": "agree"}, "mean_of_all_copies_eV": {"rev-vdW-DF2": -2.37, "r²SCAN+rVV10": -2.78, "optB88-vdW": -2.27, "RPBE": -0.55}, "in_rev-vdW-DF2": {"copies_by_their_bonds": {"C to 1 Ir (×4)": 4}, "bonds_to_the_slab_Å": {"C–Ir": "2.14 to 2.25"}, "to_the_nearest_other_copy_Å": "3.41 to 3.97", "mean_bader_charge_e": -0.21, "work_function_eV": 3.86, "largest_move_of_a_slab_atom_Å": 0.21, "structure_Å": "C 13.07 2.04 2.10; C 11.86 1.20 2.19; C 10.54 1.75 2.35; C 10.34 3.15 2.90; C 11.66 3.89 3.14; C 12.76 3.52 2.14; C 3.39 1.86 2.10; C 3.28 3.33 2.18; C 4.41 4.19 2.35; C 5.72 3.66 2.91; C 5.69 2.14 3.14; C 4.82 1.38 2.14; C 8.22 7.05 2.10; C 6.88 7.65 2.16; C 6.66 9.06 2.34; C 7.74 9.94 2.92; C 9.04 9.18 3.18; C 9.32 8.07 2.16; C -0.02 10.30 2.09; C 1.32 9.68 2.16; C 1.52 8.28 2.33; C 0.43 7.41 2.93; C -0.85 8.18 3.18; C -1.13 9.27 2.15"}}, {"copies": 5, "per_nm²": 3.1, "each_further_copy_eV": {"rev-vdW-DF2": 1.05, "r²SCAN+rVV10": 0.9, "optB88-vdW": 0.95, "RPBE": 2.65, "range": "1.75 eV, 126% of their mean size (0.15 eV without RPBE)", "signs": "agree"}, "mean_of_all_copies_eV": {"rev-vdW-DF2": -1.69, "r²SCAN+rVV10": -2.05, "optB88-vdW": -1.62, "RPBE": 0.09}, "in_rev-vdW-DF2": {"copies_by_their_bonds": {"C to 1 Ir (×4)": 3, "C to 1 Ir (×2)": 2}, "bonds_to_the_slab_Å": {"C–Ir": "2.12 to 2.31"}, "to_the_nearest_other_copy_Å": "3.14 to 3.60", "mean_bader_charge_e": -0.22, "work_function_eV": 3.9, "largest_move_of_a_slab_atom_Å": 0.25, "structure_Å": "C 4.68 8.00 1.99; C 3.89 8.09 3.25; C 4.52 8.29 4.42; C 6.01 8.41 4.56; C 6.77 7.98 3.29; C 6.05 8.60 2.11; C 7.48 -0.38 2.08; C 8.69 -1.22 2.15; C 10.00 -0.67 2.31; C 10.21 0.72 2.86; C 8.90 1.45 3.11; C 7.79 1.09 2.12; C -3.90 12.81 2.07; C -5.21 12.17 2.20; C -5.33 10.77 2.41; C -4.19 9.96 3.00; C -2.90 10.76 3.15; C -2.75 11.84 2.09; C 0.60 4.18 2.10; C 0.75 5.64 2.19; C -0.36 6.53 2.35; C -1.68 6.03 2.88; C -1.70 4.52 3.12; C -0.84 3.73 2.13; C 3.99 4.32 3.29; C 4.78 3.77 2.14; C 6.18 4.34 2.14; C 6.90 4.04 3.45; C 6.10 4.67 4.63; C 4.62 4.73 4.41"}}, {"copies": 7, "per_nm²": 4.3, "each_further_copy_eV": {"rev-vdW-DF2": 1.05, "r²SCAN+rVV10": 0.9, "optB88-vdW": 0.93, "RPBE": 2.76, "range": "1.86 eV, 132% of their mean size (0.15 eV without RPBE)", "signs": "agree"}, "mean_of_all_copies_eV": {"rev-vdW-DF2": -0.9, "r²SCAN+rVV10": -1.2, "optB88-vdW": -0.89, "RPBE": 0.85}, "in_rev-vdW-DF2": {"copies_by_their_bonds": {"C to 1 Ir (×2)": 4, "C to 1 Ir; C to 2 Ir; H to 1 Ir": 2, "C to 1 Ir (×2); H to 1 Ir": 1}, "bonds_to_the_slab_Å": {"C–Ir": "2.08 to 2.50", "H–Ir": "1.76 to 1.86"}, "to_the_nearest_other_copy_Å": "2.97 to 3.37", "mean_bader_charge_e": -0.21, "work_function_eV": 3.82, "largest_move_of_a_slab_atom_Å": 0.13, "structure_Å": "C 0.85 0.75 1.89; C 0.11 0.54 3.17; C 0.74 0.65 4.36; C 2.22 0.88 4.50; C 2.98 0.68 3.17; C 2.19 1.38 2.08; C 1.25 4.85 2.07; C 1.05 4.24 3.43; C 1.26 4.97 4.54; C 1.72 6.40 4.52; C 1.67 7.00 3.10; C 2.26 5.97 2.14; C 4.90 3.55 2.07; C 4.18 3.71 3.35; C 4.78 4.17 4.46; C 6.24 4.53 4.52; C 7.01 4.03 3.29; C 6.19 4.31 2.05; C 11.74 4.44 3.15; C 12.00 3.40 2.13; C 11.04 2.24 2.11; C 9.75 2.59 2.80; C 10.04 3.01 4.25; C 10.93 4.22 4.20; C 4.31 8.72 3.33; C 4.08 9.49 2.08; C 2.83 10.34 2.14; C 2.83 11.21 3.39; C 2.88 10.31 4.64; C 3.81 9.14 4.51; C 8.48 7.37 1.85; C 9.06 6.77 3.07; C 8.67 7.20 4.29; C 7.73 8.36 4.51; C 7.45 9.15 3.22; C 7.23 8.16 2.08; C -0.96 10.72 1.92; C -0.64 11.46 3.17; C -0.77 10.84 4.36; C -1.28 9.44 4.55; C -1.89 8.83 3.26; C -1.01 9.23 2.09"}}, {"copies": 8, "per_nm²": 5.0, "each_further_copy_eV": {"rev-vdW-DF2": 3.23, "r²SCAN+rVV10": 2.96, "optB88-vdW": 3.37, "RPBE": 6.3, "range": "3.34 eV, 84% of their mean size (0.41 eV without RPBE)", "signs": "agree"}, "mean_of_all_copies_eV": {"rev-vdW-DF2": -0.39, "r²SCAN+rVV10": -0.68, "optB88-vdW": -0.36, "RPBE": 1.53}, "in_rev-vdW-DF2": {"copies_by_their_bonds": {"C to 1 Ir (×2); H to 1 Ir": 5, "C to 1 Ir (×2)": 3}, "bonds_to_the_slab_Å": {"C–Ir": "2.09 to 2.25", "H–Ir": "1.80 to 1.94"}, "to_the_nearest_other_copy_Å": "2.72 to 3.02", "mean_bader_charge_e": -0.23, "work_function_eV": 3.75, "largest_move_of_a_slab_atom_Å": 0.25, "structure_Å": "C -1.18 9.17 2.04; C -0.98 8.18 3.12; C -1.37 8.41 4.38; C -2.07 9.67 4.78; C -2.01 10.73 3.66; C -2.31 10.12 2.29; C 1.58 0.23 1.96; C 1.86 -0.38 3.29; C 1.59 0.29 4.42; C 1.01 1.67 4.45; C 0.79 2.27 3.05; C 0.43 1.19 2.06; C 4.66 3.97 2.10; C 3.92 4.09 3.38; C 4.55 4.41 4.52; C 5.93 4.99 4.56; C 6.77 4.76 3.29; C 5.95 4.72 1.99; C 11.11 2.72 1.98; C 11.42 2.20 3.34; C 11.16 2.94 4.43; C 10.58 4.32 4.40; C 10.33 4.85 2.97; C 9.98 3.70 2.06; C 4.65 10.49 2.03; C 5.30 10.68 3.36; C 4.56 10.65 4.48; C 3.08 10.40 4.52; C 2.49 10.11 3.12; C 3.22 10.95 2.09; C 0.90 5.73 1.96; C 0.34 5.45 3.30; C 0.95 5.86 4.43; C 2.14 6.78 4.44; C 2.92 6.80 3.12; C 1.99 6.76 1.94; C 8.64 7.93 1.89; C 9.37 7.74 3.16; C 8.75 7.87 4.35; C 7.30 8.23 4.50; C 6.52 8.01 3.19; C 7.32 8.62 2.06; C 6.16 1.16 2.06; C 5.39 1.55 3.28; C 5.99 1.80 4.46; C 7.47 1.74 4.65; C 8.20 1.19 3.40; C 7.55 1.70 2.12"}}, {"copies": 9, "per_nm²": 5.6, "each_further_copy_eV": {"rev-vdW-DF2": 5.92, "r²SCAN+rVV10": 5.7, "optB88-vdW": 6.06, "RPBE": 9.31, "range": "3.61 eV, 54% of their mean size (0.36 eV without RPBE)", "signs": "agree"}, "mean_of_all_copies_eV": {"rev-vdW-DF2": 0.31, "r²SCAN+rVV10": 0.03, "optB88-vdW": 0.35, "RPBE": 2.4}, "in_rev-vdW-DF2": {"copies_by_their_bonds": {"C to 1 Ir (×2)": 5, "C to 1 Ir (×2); H to 1 Ir": 3, "C to 1 Ir; C to 2 Ir; H to 1 Ir": 1}, "bonds_to_the_slab_Å": {"C–Ir": "2.04 to 2.47", "H–Ir": "1.72 to 1.90"}, "to_the_nearest_other_copy_Å": "2.60 to 2.90", "mean_bader_charge_e": -0.23, "work_function_eV": 3.82, "largest_move_of_a_slab_atom_Å": 0.23, "structure_Å": "C -4.17 8.59 3.37; C -3.50 8.69 2.07; C -2.28 9.52 1.98; C -1.54 9.66 3.31; C -2.41 9.81 4.58; C -3.64 8.98 4.54; C -1.51 3.71 3.58; C -1.43 4.45 2.27; C -2.55 5.44 2.25; C -2.65 6.32 3.49; C -2.37 5.67 4.86; C -1.87 4.28 4.74; C 4.64 4.46 3.08; C 3.70 4.58 1.94; C 2.36 3.98 2.21; C 1.89 4.59 3.52; C 2.78 4.12 4.68; C 4.22 4.24 4.34; C 6.20 8.60 2.13; C 6.75 9.15 3.40; C 6.24 8.76 4.58; C 4.96 7.98 4.67; C 4.40 7.51 3.31; C 4.69 8.52 2.20; C 7.15 0.75 1.87; C 7.77 0.32 3.15; C 7.16 0.48 4.34; C 5.82 1.12 4.51; C 5.03 1.12 3.19; C 5.88 1.52 2.02; C 10.33 1.91 3.03; C 11.18 1.29 2.00; C 11.30 -0.18 2.12; C 11.74 -0.44 3.56; C 10.70 0.03 4.59; C 10.15 1.36 4.24; C 7.64 6.16 3.50; C 7.58 5.66 2.12; C 7.80 4.20 1.97; C 7.69 3.41 3.27; C 8.40 4.03 4.48; C 7.97 5.44 4.59; C 0.98 1.21 1.77; C 0.68 1.99 2.98; C 0.84 1.50 4.22; C 1.53 0.21 4.47; C 2.13 -0.30 3.15; C 1.12 -0.23 2.03; C 0.17 6.76 3.59; C 0.24 7.23 2.18; C 1.45 8.09 2.02; C 1.57 9.21 3.02; C 1.36 8.78 4.49; C 0.64 7.48 4.62"}}], "denser_layers": "The search stopped once further copies bound over 3.5 eV more weakly than a lone one on PET-MAD. Beyond 4 in the cell further copies are unbound against chd(g) in every method, so those rows are forced packings. A real layer may saturate well before that.", "lower_structures": ["In rev-vdW-DF2, with 7 in the cell, a start in which a copy broke up ended 0.28 eV a cell lower, so that layer is at best metastable.", "In rev-vdW-DF2, with 9 in the cell, a start in which a copy broke up ended 0.49 eV a cell lower, so that layer is at best metastable."], "whether_the_methods_agree_on_further_copies": {"margin_eV": 0.05, "on_each_member's_sign": {"agree": 8, "disagree": 0}, "on_each_pair's_order": {"agree": 27, "disagree": 0, "too_close_to_tell": 1}}, "run_times": ["a search for a fragment's layers with the learned potential PET-MAD (276 atoms): 4,729 s on 16 vCPUs (AMD EPYC).", "anneals by molecular dynamics, and relaxations with a learned potential, and not DFT, 8 runs (164 to 276 atoms): 120 to 266 s each on one shared H100.", "relaxations with a learned potential, and not DFT, 8 runs (164 to 276 atoms): 2 to 5 s each on one shared H100.", "rev-vdW-DF2 relaxation of a slab in our DFT code, 30 runs (150 to 276 atoms): 177 to 545 s each on 16 vCPUs (AMD EPYC, Intel Xeon).", "a run of our DFT code that needed more memory, 4 runs (150 to 192 atoms): 222 to 299 s each on 16 vCPUs (AMD EPYC).", "rev-vdW-DF2 single point on a slab in our DFT code, with a search for lower electronic states, 9 runs (150 to 276 atoms): 673 to 1,173 s each on 32 vCPUs (AMD EPYC, Intel Xeon).", "r²SCAN+rVV10 single point on a slab in our DFT code, with a search for lower electronic states, 4 runs (150 to 192 atoms): 475 to 675 s each on 16 vCPUs (AMD EPYC).", "optB88-vdW single point on a slab in our DFT code, with a search for lower electronic states, 4 runs (150 to 192 atoms): 189 to 260 s each on 16 vCPUs (AMD EPYC).", "RPBE single point on a slab in our DFT code, with a search for lower electronic states, 4 runs (150 to 192 atoms): 123 to 196 s each on 16 vCPUs (AMD EPYC).", "rev-vdW-DF2 single point on a slab in our DFT code, with a search for lower electronic states (150 atoms): 111 s on 16 vCPUs (AMD EPYC).", "r²SCAN+rVV10 single point on a slab in our DFT code, with a search for lower electronic states, 5 runs (206 to 276 atoms): 336 to 620 s each on 32 vCPUs (AMD EPYC).", "optB88-vdW single point on a slab in our DFT code, with a search for lower electronic states, 5 runs (206 to 276 atoms): 109 to 196 s each on 32 vCPUs (AMD EPYC, Intel Xeon).", "RPBE single point on a slab in our DFT code, with a search for lower electronic states, 5 runs (206 to 276 atoms): 98 to 173 s each on 32 vCPUs (AMD EPYC, Intel Xeon)."]}